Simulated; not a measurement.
{"formula": "Ag2PdIrF8", "space_group": "P-1", "property": "band gap", "method": {"name": "HSE06, without phonons or spin–orbit coupling", "program": "The DFT code (and the DFT code for the ground state's spin–orbit coupling)", "known_error": "In our one test on a magnet of a 4d or 5d metal HSE06's gap was about 2 eV wider than the measured one, and in 44 magnetic insulators of 3d metals it missed by 0.7 eV on average."}, "notes": ["Whether the gap is direct is judged in the zone of the magnetic cell, which is twice as large as the crystal's primitive cell and folds its bands.", "Spin–orbit coupling, which is left out, may change this gap.", "An atomic sphere holds only a third to three quarters of a 4d or 5d ion's spin.", "The remaining notes are on the crystal's structure and ground state.", "The magnetic orders were compared without spin–orbit coupling, which is strong on Ir, and can change which is lowest.", "r²SCAN can choose the wrong magnetic order, or give one to a crystal that really has none."], "caution": "The crystal's structure or ground state is in some doubt; see the notes after the results.", "values": {"band_gap_eV": 1.73, "gap_type": "direct", "least_direct_gap_eV": 1.73, "band_gap_with_spin_orbit_eV": null, "sizes_of_the_largest_moments_within_atomic_spheres_μB": {"Ir": 0.52}}, "structure": {"cell": {"a": 4.808, "b": 5.207, "c": 7.083, "alpha": 86.31, "beta": 89.76, "gamma": 86.41}, "sites": [["Ag", "2i", 0.4461, 0.5127, 0.7468], ["Pd", "1a", 0, 0, 0], ["Ir", "1b", 0, 0, 0.5], ["F", "2i", 0.1346, 0.1339, 0.7393], ["F", "2i", 0.1124, 0.291, 0.3424], ["F", "2i", 0.3071, 0.7342, 1.0094], ["F", "2i", 0.3451, 0.7976, 0.4657]], "relaxed_in": "r²SCAN", "starting_structure": "a calculated one from the Alexandria database"}, "ground_state": {"method": "r²SCAN", "program": "The DFT code, and the DFT code for spin–orbit coupling, in r²SCAN's locally collinear form", "energy_above_hull_meV_per_atom": 25, "band_gap_eV": 0.39, "band_gap_with_spin_orbit_eV": 0.43, "magnetic_order": "antiferromagnetic", "kind_of_order_is_decided_in_this_method": false}, "notes_on_the_results": {"notes": ["HSE06 with spin–orbit coupling isn't set up here for magnets. The change that the coupling makes in r²SCAN would leave a gap of 1.75 eV, but what it does to this partly filled shell there needn't hold in HSE06.", "The remaining notes are on the crystal's structure and ground state.", "The magnetic order is undecided, since the lowest states are too close to rank with confidence.", "The gap depends on the order: in r²SCAN and on the same k-points, another state, with a net moment of 1.0 μB per formula unit, has a gap that is 0.13 eV narrower.", "Spin–orbit coupling takes the ground state's largest spin moment from 0.47 to 0.23 μB.", "The two runs' gaps are 0.43 eV with the coupling and 0.41 eV without it. The gap with the coupling is given as it stands, so its difference from the ground state's own gap includes the change of PAW data. The spins' common axis was held where it started, and another may be lower in energy.", "With spin–orbit coupling, Ir's spin density can point many ways within each atom, and r²SCAN has no unique form for that. The run with it takes the locally collinear form, which follows the spin's direction at each point. The gap and Ir's spin can depend strongly on that choice, and on the code. The projected form, which is the DFT code's default and takes only the spin along one axis, tends to give narrower gaps, and the multicollinear form wider ones. None is known to be the most accurate."]}, "run_times": {"this_property": ["HSE06 single point with band energies (24 atoms, 3×3×3 k-mesh, bands at 11 k-points, spin-polarised): 2.5 min on 16 vCPUs (AMD EPYC)."]}}